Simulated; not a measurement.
{"material": "amorphous Nb₆₇Ti₃₃ oxide", "family": "optical oxide films and glasses", "design": {"base": "Nb", "second": "Ti", "second_percent": 33, "third": null, "third_percent": 0, "fourth": null, "fourth_percent": 0}, "nominal_atomic_percent": {"Nb": 20.09, "O": 70.01, "Ti": 9.9}, "method": "The learned potential PET-MAD-S 1.6 cooled 6 melts of about 100 atoms (starting temperature 3400 to 3700 K) at 74 to 81 K/ps, with its pressure corrected to DFT's, to 45% of their starting temperature, and then to 300 K in a few ps. r²SCAN+rVV10 then relaxed each glass's atoms and volume at 0 K. Springs kept the hot anions from pairing. So fast a quench leaves more disorder than a real glass has, and the composition may really crystallise or unmix. VASP then calculated the cells in r²SCAN+rVV10 at one k-point, without spin. A cell counts as relaxed if no force is over 0.15 eV/Å. A learned potential proposes how the ions follow a strain or a field, and directions in which it slides are pinned. That can leave one cell's modulus a fifth too high. The moduli are Voigt's averages, an upper bound. Neighbours are counted within 1.32 times the cation's usual distance to its three nearest anions, and their means are over the cations. The mean bond length averages each kind of bond's median. The formation energy is from the elements' crystals and molecules, whose runs had their own cutoff and k-meshes, with no correction. The electrons' responses are plain r²SCAN's. The spectrum is of independent electrons on a finer mesh, with the empty bands raised by HSE06's shift. Tauc's line is fitted where α is 30,000 to 200,000 per cm, and no gap is given where it ends well below the cells' lowest transitions. The index is at 633 nm, from ε∞ in a finite field, with that spectrum's dispersion.", "check_against_measurements": {"summary": "Against measurements on dense films and bulk glasses of oxides and oxynitrides, this method's mean error, and its root-mean-square error in a change, were: density 1% low and 5% (45 cases); Young's modulus 18% low and 21% (29 cases); index 1% high and 3% (34 cases); dielectric constant κ 3% low and 37% (76 cases); Tauc gap 13% low and 23% (31 cases, and 1 with no value). Over amorphous materials of all sorts, they were 1% high and 2% for 50 bond lengths, and 1% high and 13% for 53 coordination numbers. No formation energy or thermal conductivity was compared.", "properties": {"density": {"bar": "met", "least_change_taken_as_resolved": "12%"}, "Young's modulus": {"bar": "missed, with an error in a change of 21% (23% among films), against a bar of 11% and 64% for predicting no change", "least_change_taken_as_resolved": "26%"}, "refractive index": {"bar": "missed, with an error in a change of 4.1% among films, against a bar of 3.5% and 19% for predicting no change", "least_change_taken_as_resolved": "7%"}, "dielectric constant κ": {"bar": "missed, with an error in a change of 37% (45% among films), against a bar of 15% and 90% for predicting no change", "least_change_taken_as_resolved": "57%"}, "Tauc gap": {"bar": "missed, with an error in a change of 23%, against a bar of 9% and 39% for predicting no change", "least_change_taken_as_resolved": "26%"}, "mean bond length": {"bar": "missed, with an error in a change of 2.7% among films, against a bar of 2% and 22% for predicting no change", "least_change_taken_as_resolved": "4%"}, "mean coordination number": {"bar": "missed, with an error in a change of 13% (15% among films), against a bar of 10% and 69% for predicting no change", "least_change_taken_as_resolved": "17%"}}}, "density_g_per_cm3": {"mean": 4.258, "standard_error": 0.082, "cells": 6}, "youngs_modulus_gpa": {"mean": 80.097, "standard_error": 5.182, "cells": 6}, "refractive_index": {"mean": 2.241, "standard_error": 0.022, "cells": 4}, "static_dielectric_constant": {"mean": 25.155, "standard_error": 0.929, "cells": 4}, "tauc_gap_ev": {"mean": 4.119, "standard_error": 0.034, "cells": 4}, "mean_coordination": {"mean": 5.553, "standard_error": 0.045, "cells": 6}, "mean_bond_length_angstrom": {"mean": 1.946, "standard_error": 0.003, "cells": 6}, "formation_energy_ev_per_atom": {"mean": -2.972, "standard_error": 0.004, "cells": 6}, "reuss_lower_bound_on_youngs_modulus_gpa": 67.586, "neighbours": {"Nb": {"O": {"number": 5.733, "median_distance_angstrom": 1.967}}, "O": {"Nb": {"number": 1.646, "median_distance_angstrom": 1.967}, "Ti": {"number": 0.732, "median_distance_angstrom": 1.901}}, "Ti": {"O": {"number": 5.186, "median_distance_angstrom": 1.901}}}, "spectrum": {"note": "Near and below the gap it includes the defect states that so fast a quench leaves.", "photon_energy_ev": [3.1, 3.6, 4.1, 4.6, 5.1, 5.6, 6.1, 6.6, 7.1], "epsilon_2": [0.0, 0.0, 0.028, 1.089, 3.938, 6.025, 6.528, 6.149, 5.557]}, "notes_on_the_results": {"remarks": ["HSE06's highest filled and lowest empty levels at Γ, which may be a defect's, lie 4.05, 4.27, 4.21, 4.11 eV apart in the cells. It puts the six levels on each side of the gap 1.10 eV further apart, on average, than r²SCAN does.", "Tauc's line is fitted to the cells' mean r²SCAN spectrum of independent electrons, raised by that much, where α is 30,000 to 200,000 cm⁻¹. α first reaches 10,000 cm⁻¹ at 4.25 eV and 100,000 cm⁻¹ at 4.65 eV.", "The cells' own indices are 2.282, 2.239, 2.260, 2.180, and those cells' mean density is 4.192 g/cm³."]}, "run_times": ["melt and quench on the learned potential PET-MAD-S 1.6 (with VASP's single points, to correct its pressure), 6 runs (97 to 100 atoms): 3,934 to 12,431 s each on 4 vCPUs (AMD EPYC, Intel Xeon).", "r²SCAN+rVV10 relaxation in VASP, 6 runs (97 to 100 atoms): 605 to 1,493 s each on 16 vCPUs (AMD EPYC, Intel Xeon).", "r²SCAN response to a field in VASP, 4 runs (100 atoms): 1,758 to 3,675 s each on 16 vCPUs (AMD EPYC, Intel Xeon).", "r²SCAN+rVV10 force constants in VASP, 4 runs (100 atoms): 603 to 1,205 s each on 16 vCPUs (AMD EPYC, Intel Xeon).", "r²SCAN+rVV10 elastic constants in VASP, 6 runs (97 to 100 atoms): 1,129 to 1,944 s each on 16 vCPUs (AMD EPYC, Intel Xeon).", "HSE06 levels in VASP, 4 runs (100 atoms): 178 to 410 s each on 16 vCPUs (AMD EPYC, Intel Xeon).", "r²SCAN optical spectrum in VASP, 4 runs (100 atoms): 834 to 1,449 s each on 16 vCPUs (AMD EPYC, Intel Xeon).", "r²SCAN response to a field in VASP (again, by damped steps, as the Born charges had missed their sum rule) (100 atoms): 5,952 s on 16 vCPUs (AMD EPYC)."]}